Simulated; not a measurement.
{"formula": "Ca2BiRhO6", "space_group": "P2_1/c", "property": "relaxed structure and formation energy", "method": {"name": "r²SCAN", "program": "dft", "known_error": "On oxides and halides in our tests, it missed measured formation enthalpies by 0.07 eV per atom and volumes by 1% on average. Its competing phases and elements may have used any of our builds. Put on one zero, their energies agreed within 0.13 meV per atom in nine of ten, but about one magnetic run in fifty ended in another state."}, "notes": ["A learned potential took the relaxation's first steps, and DFT finished it. No distortion of lower symmetry was looked for, except any that an order of spins or orbitals brings, so the crystal may be unstable against one.", "The values with spin–orbit coupling rest on a further run, with no atom moved. All the others leave it out. In our tests on four compounds of Pb, formation energies lay 0.12 eV per atom below measured enthalpies on average without the coupling, and 0.03 below with it.", "The hull is built from a list of measured and predicted phases of these elements, in the same method. Most of those were relaxed by a learned potential and then loosely by DFT, which in a few left the potential's cell as it was.", "In our tests the cohesive energies of 22 transition metals missed by 0.4 eV per atom on average, and a compound carries its elements' errors in proportion.", "Without spin–orbit coupling, which lowers free atoms of Tl, Pb, Bi and Po, the cohesive energy is too high.", "A label such as O1 counts that element's sites, in the structure's order.", "The formation energy is relative to fcc Ca, rhombohedral Bi, fcc Rh and O₂ molecules.", "Our list of phases has no other structure of this formula, so none was compared."], "caution": "Some of these results are doubtful; see the notes after them.", "values": {"formation_energy_eV_per_atom": -1.931, "energy_above_hull_meV_per_atom": 37, "cohesive_energy_eV_per_atom": 4.82, "band_gap_eV": 0.52, "gap_is_direct": true, "least_direct_gap_eV": 0.52, "density_g_per_cm3": 6.49, "volume_Å3_per_atom": 12.49, "magnetic_order": "none", "formation_energy_with_spin_orbit_eV_per_atom": -1.887, "band_gap_with_spin_orbit_eV": 0.53, "least_direct_gap_with_spin_orbit_eV": 0.56, "dimensions_of_bonding": 3, "is_polar": false, "nearest_neighbours_Å": {"Rh–O": 2.04, "Bi–O": 2.13, "Ca–O": 2.32}, "neighbours": {"Ca": "8 O at 2.32 to 2.90 Å [1 more O at 3.35 Å]", "Bi": "6 O (2 at 2.13, 2 at 2.14 and 2 at 2.15 Å) [BiO₆ octahedron]", "Rh": "6 O at 2.04 Å [RhO₆ octahedron, angles 87 to 93°]", "O1": "1 Rh at 2.04 Å, 1 Bi at 2.14 Å and 2 Ca at 2.32 and 2.37 Å", "O2": "1 Rh at 2.04 Å, 1 Bi at 2.13 Å and 3 Ca (1 at 2.33, 1 at 2.55 and 1 at 2.90 Å)", "O3": "1 Rh at 2.04 Å, 1 Bi at 2.15 Å and 3 Ca (1 at 2.33, 1 at 2.57 and 1 at 2.77 Å)"}, "shortest_distances_of_other_pairs_Å": {"Ca–Rh": 3.17, "Ca–Bi": 3.2, "Ca–Ca": 3.82, "Bi–Rh": 3.94}, "lowest_mixture_of_other_formulas": [{"formula": "CaRhO3", "space_group": "Cmcm", "share_of_atoms": 0.429, "formation_energy_eV_per_atom": -1.919, "structure_is_from": "the Materials Project"}, {"formula": "Ca4Bi2O9", "space_group": "P2_1/c", "share_of_atoms": 0.357, "formation_energy_eV_per_atom": -2.258, "structure_is_by_analogy": true}, {"formula": "CaBi2O4", "space_group": "C2/c", "share_of_atoms": 0.133, "formation_energy_eV_per_atom": -1.875, "structure_is_from": "the Materials Project"}, {"formula": "Bi3Rh3O11", "space_group": "Pn-3", "share_of_atoms": 0.081, "formation_energy_eV_per_atom": -1.107, "structure_is_by_analogy": true}], "energy_above_that_mixture_meV_per_atom": 37}, "structure": {"cell": {"a": 5.52, "b": 5.738, "c": 9.52, "beta": 124.07}, "sites": [["Ca", "4e", 0.2739, 0.0645, 0.7529], ["Bi", "2a", 0, 0, 0], ["Rh", "2d", 0.5, 0, 0.5], ["O", "4e", 0.1412, 0.044, 0.2584], ["O", "4e", 0.2636, 0.6954, 0.0622], ["O", "4e", 0.3731, 0.2032, 0.0596]], "relaxed_in": "r²SCAN", "before_relaxation": {"source": "a calculated one from the Alexandria database", "space_group": "P2_1/c", "cell": {"a": 5.61, "b": 5.831, "c": 9.684, "beta": 124.01}, "sites": [["Ca", "4e", 0.2749, 0.0649, 0.7527], ["Bi", "2a", 0, 0, 0], ["Rh", "2d", 0.5, 0, 0.5], ["O", "4e", 0.1411, 0.0478, 0.263], ["O", "4e", 0.2727, 0.693, 0.0657], ["O", "4e", 0.3817, 0.2088, 0.0652]]}}, "notes_on_the_results": {"notes": ["With a gap as narrow as this crystal's, r²SCAN can put the wrong valley lowest, as it does in Ge.", "Through its 8 O, Ca shares faces with 1 Bi and 1 Rh, edges with 4 Ca, 2 Bi and 2 Rh, and corners with 6 Ca, 1 Bi and 1 Rh. Through its 6 O, Bi shares faces with 2 Ca, edges with 4 Ca, and corners with 2 Ca and 6 Rh. Through its 6 O, Rh shares faces with 2 Ca, edges with 4 Ca, and corners with 2 Ca and 6 Bi.", "No moments survive from a start with parallel spins.", "The band gap is direct, at Γ.", "Spin–orbit coupling changes the gap by at most a third, and on average narrows the direct gaps by under a third of the least one, so the bands are taken not to be inverted by it.", "In our tests on compounds of Rh, Ir, Pd, Pt or Au with oxygen or a halogen, so narrow a gap in r²SCAN was typically 45 to 65% narrower than HSE06's, which may itself be too wide."]}, "run_times": {"relaxation_and_ground_state": ["The learned potential PET-MAD, first guess at the structure, which DFT may not use (20 atoms): 13 s on 4 vCPUs (AMD EPYC).", "r²SCAN single point, 2 runs (20 atoms): 14 s (60 k-points) and 25 s (36 k-points, spin-polarised) on 4 vCPUs (AMD EPYC).", "r²SCAN single point, 2 runs (20 atoms): 12 s (192 k-points) and 15 s (160 k-points) on 16 vCPUs (AMD EPYC).", "r²SCAN relaxation (20 atoms, 72 k-points, 5 steps): 11 s on 16 vCPUs (AMD EPYC).", "r²SCAN single point with band energies, 3 runs (20 atoms, 96 k-points): from 8 s (bands at 17 k-points) to 17 s (bands at 164 k-points) on 16 vCPUs (AMD EPYC), summing to 35 s.", "r²SCAN+SOC single point with band energies, 2 runs (20 atoms, 60 k-points): 23 s (bands at 12 k-points) and 28 s (with a search for the band edges over many further k-points) on 16 vCPUs (AMD EPYC).", "Together these used 37 vCPU-minutes."]}}